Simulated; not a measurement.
{"formula": "Mg2PN3", "space_group": "Cmc2_1", "property": "point defect", "of": {"defect": "Sc on Mg's site"}, "method": {"name": "HSE06 supercell at one k-point, with the atoms held where r²SCAN left them after a search in PBEsol, and corrected for its size", "program": "VASP 6.6.1, with our DFT code for the band gap and the permittivities, and pydefect 0.10.1 for the correction", "known_error": "Twenty donors' levels were 0.13 eV from measured ones on average, but the eight deeper than 0.1 eV were 0.3 off and the worst 1.2."}, "notes": ["Charges from +1 to −3 were calculated, in a supercell of 72 atoms whose images lie 9.7 Å apart. There, at one mean-value k-point, away from Γ, VASP relaxed 19 defect structures with PBEsol, and then, with r²SCAN, the best at each charge that the defect held. A relaxation stops, often at its first step in the second functional, once it is predicted to gain under 4 meV more in the first or 8 meV in the second, and that gain is counted. One that runs out of steps may have up to 50 meV left. The size correction (after Kumagai and Oba) uses a static permittivity of 7.4 to 12.8 by axis.", "Only the nearest neighbours are listed, so longer bonds may be left out.", "The remaining notes are on the crystal's structure and ground state.", "The gap in r²SCAN is typically 20 to 30% too narrow, by our tests."], "caution": "Some of these results are doubtful; see the notes after them.", "values": {"host_band_gap_eV": 5.06, "stable_charges": [1, 0, -1, -3], "further_charges_may_be_stable": true, "transition_levels": [{"charges": "+1/0", "above_valence_band_eV": 3.94, "below_conduction_band_eV": 1.13}, {"charges": "0/-1", "above_valence_band_eV": 4.5, "below_conduction_band_eV": 0.56}, {"charges": "-1/-3", "above_valence_band_eV": 4.8, "below_conduction_band_eV": 0.27}]}, "structure": {"cell": {"a": 9.723, "b": 5.653, "c": 4.708}, "sites": [["Mg", "8b", 0.1633, 0.1662, 0], ["P", "4a", 0, 0.338, 0.478], ["N", "4a", 0, 0.3901, 0.1236], ["N", "8b", 0.1405, 0.1968, 0.5498]], "relaxed_in": "r²SCAN", "starting_structure": "a calculated one from the Materials Project"}, "ground_state": {"method": "r²SCAN", "program": "our DFT code", "energy_above_hull_meV_per_atom": 0, "magnetic_order": "none"}, "notes_on_the_results": {"notes": ["VASP then ran HSE06 on five of the defect's structures and on the perfect cell, with the atoms held. Those are the states that were stable in r²SCAN or might become so, and the hybrid hasn't tested any other charge. The valence-band top is the perfect cell's highest level, moved by r²SCAN's step from its k-point to the true top, and the gap of 5.1 eV is HSE06's by our DFT code.", "As the Fermi level rises through the gap, the defect's charge goes from +1 to 0, then −1, then −3. (+1/0) lies 3.94 eV above the valence-band top and 1.13 eV below the conduction-band bottom. (0/−1) lies 4.50 eV above the valence-band top and 0.56 eV below the conduction-band bottom. (−1/−3) lies 4.80 eV above the valence-band top and 0.27 eV below the conduction-band bottom. It takes more than one electron at once, but there the charge −2 lies 0.02 eV higher, so near that a negative U isn't shown.", "Counting from the valence-band top, the study from r²SCAN's energies, in the same gap, has (+1/0) at 3.98 eV; (0/−1) at 4.39 eV; (−1/−3) at 4.77 eV.", "At a charge of +1, it has 5 N at 2.08 to 2.35 Å, where Mg had 4 N at 2.07 to 2.14 Å. At a charge of 0, with one unpaired electron and 87% of the atoms' spin on one Sc, it has 5 N at 2.15 to 2.42 Å, where Mg had 5 N at 2.07 to 2.60 Å. At a charge of −1, it has 5 N at 2.13 to 2.56 Å and 1 P at 2.49 Å, where Mg had 5 N at 2.07 to 2.60 Å. At a charge of −3, it has 5 N at 2.16 to 2.59 Å and 1 P at 2.45 Å, where Mg had 5 N at 2.07 to 2.60 Å, and one P atom has moved 1.3 Å off its site.", "Where Sc has a partly filled d or f shell, its levels are less sure, since its structures and spins are r²SCAN's, and a hybrid too can misplace such a shell. That near the conduction-band bottom, and at so high a charge, (−1/−3) may not lie in the gap at all, given the error of the correction for the cell's size.", "In the study in r²SCAN, the last two electrons at a charge of −3 leave the spin as it was, and this Sc's bonds about as long. So they may be a pair that the perfect crystal would trap too, which wasn't calculated, and that charge may not be the defect's own. HSE06 often makes so wide a gap too narrow, by a few tenths of an eV or, in the widest, by over 2 eV, so levels may lie further from one edge or both than is given, and one just inside the true gap may be missed."]}, "run_times": {"this_property": ["Our DFT code, r²SCAN single point (12 atoms, 72 k-points): 4 s on 4 vCPUs (AMD EPYC).", "Our DFT code, HSE06 single point with band energies (12 atoms, 48 k-points, bands at 5 k-points): 20 s on 16 vCPUs (AMD EPYC).", "Our DFT code, r²SCAN single point with band energies (12 atoms, 126 k-points, bands at 4 k-points): 8 s on 4 vCPUs (AMD EPYC).", "Our DFT code, r²SCAN DFPT Γ-point phonons, permittivity and Born charges with their ground state (12 atoms, 72 k-points, further k-points of its own for the field's response): 19 s on 16 vCPUs (Intel Xeon).", "pydefect, finite-size charge corrections, 24 runs: 2 to 3 s each on 4 vCPUs, summing to 53 s.", "Its runs, timed or not, include those on the perfect crystal, and the semilocal search for the defect's structures."]}}